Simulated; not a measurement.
{"formula": "SrSnBr4", "space_group": "P2/m", "property": "band gap", "method": {"name": "HSE06, without phonons or spin–orbit coupling, but for the values that name the coupling", "program": "dft", "known_error": "In our tests on 31 oxides and halides of Zn, Cd, Ga, In, Ge, Sn or Sb, HSE06's gap was nearly always narrower than the measured one, by 0.55 eV on average."}, "notes": ["HSE06's band edges were sought on its k-mesh, at points where the ground state's bands lie at or near their edges, and where its own levels pointed to a narrower gap. So a place that symmetry doesn't fix is usually taken from those bands, and is only rough.", "The change that spin–orbit coupling makes to the gap is from HSE06 made self-consistent with it.", "Coordinates of k are in the reciprocal axes of the conventional cell."], "structure": {"cell": {"a": 6.201, "b": 4.425, "c": 7.695, "beta": 90.26}, "sites": [["Sr", "1a", 0, 0, 0], ["Sn", "1f", 0, 0.5, 0.5], ["Br", "2m", 0.2574, 0, 0.3378], ["Br", "2n", 0.2592, 0.5, 0.8287]], "relaxed_in": "r²SCAN+rVV10", "starting_structure": "a calculated one from the Alexandria database"}, "values": {"band_gap_eV": 3.33, "gap_type": "indirect", "valence_top_at": "zone-boundary point k = (0.5, 0.5, 0)", "conduction_bottom_at": "near k = (0.2, 0, −0.01)", "least_direct_gap_eV": 3.62, "least_direct_gap_at": "zone-boundary point k = (0, 0, 0.5)", "band_gap_with_spin_orbit_eV": 3.26, "least_direct_gap_with_spin_orbit_eV": 3.54}, "ground_state": {"method": "r²SCAN+rVV10", "program": "dft", "energy_above_hull_meV_per_atom": 56, "band_gap_eV": 2.82, "band_gap_with_spin_orbit_eV": 2.76, "magnetic_order": "none"}, "run_times": {"this_property": ["HSE06 single point with band energies, 2 runs (6 atoms): 8 s (18 k-points, bands at 3 k-points) and 12 s (48 k-points, bands at 6 k-points) on 16 vCPUs (Intel Xeon).", "HSE06+SOC single point with band energies (6 atoms, 18 k-points, bands at 3 k-points): 22 s on 16 vCPUs (Intel Xeon).", "Together these used 11 vCPU-minutes."]}}